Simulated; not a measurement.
{"film": "amorphous In–Si oxide (In:Si = 5:1)", "defect": "one added H", "series": "Added H atoms in amorphous In–Si oxide (In:Si = 5:1), from site to site", "method": "Plane-wave PAW DFT in our DFT code, at the one k-point (¼, ¼, ¼) and at the film's own fixed lattice. r²SCAN found the structures, with the middle of a smooth cutoff at 330 eV in the searches and then at 540 eV. HSE06, DD-PBE0 and HISS are single points at those structures, at 510 eV. DD-PBE0 has 1/ε∞ = 0.274 of exact exchange, by the film's calculated ε∞, and HISS is a double range-separated hybrid. An even number of electrons was relaxed without spin, and then tested for a lower magnetic state in r²SCAN, but in the hybrids only at saddles with a narrow gap. \"HSE06, relaxed\" is no single point, but has each structure converged again in HSE06. At each charge DFT relaxed starting structures about the site, and for a full shell that stayed there a learned potential proposed more. The lowest form at the site was taken, which needn't be the lowest in the cell. Where hops were searched, it then settled, step by step, into any lower minimum that it reaches with its electrons kept, either over less than 0.2 eV or, if that minimum is no hop away, by a way no higher than its lowest hop. Values are for the settled form unless they say otherwise. H was searched throughout one sphere, of radius 3.5 Å about an O, so its forms lie at different places. At +1 it's a hydroxyl. At −1 it was searched as H⁻ on metal, and separately as a hydroxyl beside two electrons that metals trap within 4.2 Å of the H, and a level takes the lower of those in each method unless it says otherwise. That second search mostly began by drawing two metals together as the O between them made way, or by making room for a lone pair on any Sn, Sb or Ge. It had no learned potential, hops or settling, so how fast its form arises is unknown, and charge 0 wasn't started from it. A formation energy has the Fermi level at the conduction edge, counts O from ½O₂ and H from ½H₂ at rest, and has Kumagai and Oba's correction for a charge's images. A level (q/q′) is the Fermi level at which those charges tie. Levels are counted from the same method's conduction edge in the perfect cell, with its atoms at rest, so a negative one is in the gap and a positive one in the band. That edge is at Γ, from a 2×2×2 mesh. Electrons that spread over more than a quarter of the atoms are the band's, and give no value. Atoms' shares and charges, lengths and harmonic wavenumbers are r²SCAN's. A free energy adds the ideal gas and three modes for each atom that comes or goes, and no other change in the film's vibrations or edges. To see whether the glass itself had relaxed, each full shell's form was undone, with any missing O put back in the best of up to 25 holes. A form one hop away wasn't, and may include such a gain. It's the end of one of the lowest few hops, and others may end lower. A metal counts as bonded to O and to H within 2.65 and 2.45 Å for In and 2.15 and 1.95 Å for Si. A bond to O is broken or made if it passes that by 0.15 Å on both sides. Coordinates are in Å from the O, the vacant site, the H or the middle of two H.", "film's_making": "The film is modelled by 6 cubic and periodic cells of 155 atoms, with no surface and no hydrogen of their own. They're fully oxidised (In at +3, Si at +4), so no cation dopes them, and they have no carriers. A learned potential cooled each from a melt, at 30 K/ps from 1,900 to 700 K, at no pressure. Its cations began mixed at random, and cells so small can't show whether they would separate. r²SCAN relaxed the cells to zero pressure, though a cube keeps a shear stress, mostly of 1 to 2 GPa, and aged them: it put a vacancy (neutral, and +2) or a proton at each O, or a hydride beside each metal atom, relaxed, undid that and relaxed again, and kept forms that were over 0.04 eV lower with no O–O or metal–metal bond. A wider search can still find lower ones. A sputtered or ALD film isn't made so, and its structure may differ.", "known_errors": "A random sample of defects was repeated, across some tens of amorphous oxides of In or Sn with various other cations. At the same structures, 34 r²SCAN levels differed in VASP by 0.03 eV, and 70 formation energies by 0.05 (root mean squares; 2 and 4% of the gap). From each method's conduction edge, 136 levels lay on average 0.53 eV higher in r²SCAN than in the RPA with G₀W₀'s edge, and 0.38 higher in HSE06 (20 and 14% of G₀W₀'s gap). DD-PBE0's and HISS's differed from the RPA's by 2 and 4% of it (root mean squares), though their gaps are 19 and 23% wider. None of those was a one-electron level, or that of a hydroxyl's own search. At 16 sites in ten oxides with other cations than In, Ga and Zn, about 50% more starts were added to r²SCAN's search for a hydroxyl at −1. Fourteen kept their energy within 0.05 eV. One came out 0.09 eV higher, and one 0.74 lower, which lowers its level by about a third of r²SCAN's gap. The following tests are of the same methods in amorphous In–Ga–Zn oxides. At 34 sites r²SCAN's search was repeated with twice the effort and another seed. Of their 60 forms, 49 kept their energy within 0.05 eV. Seven came out lower, by up to 0.4 eV (about 30% of r²SCAN's gap), and four higher, by up to 0.75. Forms in five compositions were relaxed again in cells eight times as large, in r²SCAN at the lower cutoff and with no new search. Some bare vacancies then gave their electrons to the band, and fell by 0.4 to 1.5 eV (30% of r²SCAN's gap or more), so the small cell can hold forms that a film wouldn't. They were all three neutral ones whose filled level lay within 0.3 eV of the conduction edge, three of 13 from there to 0.7, and seven of nine at +1 within 0.6, but none of 13 deeper forms. With electrons kept at the defect, 39 levels moved by 0.05 eV (root mean square; 4% of that gap), and 81 formation energies by 0.06, but 20 others, in which more than five atoms move over 0.5 Å, by 0.18 (15%). Those tests were made before the hydroxyl was searched at −1. With about twice the starts its energy stayed within 0.05 eV at 17 of 24 sites, fell at six, by up to 0.3 eV (about 25% of r²SCAN's gap), and rose at one, by 0.4. A site then also starts from the whole cell's other minima, which lowered about one in eight, by a median of 0.3 eV and up to 1.2. Others may be missed by as much. In cells eight times as large, 20 forms with two electrons trapped beside one H were relaxed again too. Five of the nine whose filled level lay over r²SCAN's conduction edge or within 0.3 eV of it gave them to the band, but none of 11 deeper ones. With their electrons kept, their levels moved by 0.05 eV (root mean square; 3% of r²SCAN's gap). With the hydroxyl, 13 r²SCAN levels differed in VASP by 0.02 eV (2% of the gap), and 11 lay on average 0.57 eV over the RPA's, HSE06's 0.36 over, DD-PBE0's 0.04 under and HISS's 0.06 over (19, 12, 1 and 2% of G₀W₀'s gap). The correction for images puts its whole charge at the H, which by a model of two point charges lowers its level by about 0.02 eV.", "lab_check": "Nothing that this method gives for defects in this film has been checked against measurements. Against six measured amorphous oxides with Sn or Mg, HSE06's gaps were on average 31% too narrow, and HISS's and DD-PBE0's 12 and 15% off (root mean squares). What follows is of the same method in oxides of In, Ga and Zn alone. We found no measured thermodynamic level or formation energy of this defect in an amorphous film, so those and their trends with composition are unchecked. r²SCAN and HSE06 make H a shallow donor in crystalline ZnO, In₂O₃ and β-Ga₂O₃, as H or muonium is observed to be, while DD-PBE0 and HISS put its (+1/−1) level 0.3 eV under β-Ga₂O₃'s conduction edge. In dense amorphous InGaZnO₄ each method makes the lowest H⁺ stabler than the lowest H⁻ up to the conduction edge, in all eight cells, and in HSE06 no neutral atom was stable at any of 58 sites, as measured carriers and muons imply. A hydroxyl beside two trapped electrons, which was searched after that check, is stabler than the cell's lowest H⁺ at the edge in one of them in DD-PBE0 and HISS, and in none in r²SCAN or HSE06. With no bar set, H⁻'s filled level there (at the 50 or so sites where it stood out from the valence band) was on average 27% shallower in HSE06 than a measured state that grows with H but may be OH's, and 3 to 6% deeper in HISS and DD-PBE0. Five of hydrogen's harmonic wavenumbers in crystalline ZnO and In₂O₃ were 5.3% from measured ones in r²SCAN (root mean square, with the stretches' anharmonicity taken out), which just misses our bar of 5%. HSE06's gap of amorphous InGaZnO₄ is 21% under measured ones, and DD-PBE0's and HISS's are 8 to 9% over.", "cell": {"atoms": "In50 Si10 O95", "side_Å": 12.69, "film's_density_g/cm³": 6.14}, "site": "cell 5, site 87, an O that was chosen at random, apart from its cell's others", "cell's_gap_eV": {"r²SCAN": 1.48, "HSE06": 2.53, "DD-PBE0": 3.47, "HISS": 3.5, "HSE06, relaxed": 2.61}, "calculated_static_permittivity_in_the_correction": 13.7, "charges": [{"charge": "+1", "starting_structures": "57, of which 11 went to another place or bonding", "hydrogen_is": "a hydroxyl", "hydrogen": [{"nearest_O_Å": 0.991, "next_O_Å": 1.69, "between_those_O_Å": 2.6, "nearest_O's_metals": "In at 2.18 Å (5 O), In at 2.26 Å (6 O), In at 2.50 Å (6 O)", "Bader_charge_e": 0.59}], "from_the_chosen_site_Å": 3.22, "film's_change": {"furthest_move": "O by 0.59 Å", "move_over_0.5_Å": "2 O and 1 In", "bonds_broken": "2 In–O", "bonds_made": "2 In–O"}, "atoms_within_3.5_Å_xyz": "H 0.00 0.00 0.00; O -0.33 -0.72 -0.59; O -0.08 1.60 0.54; In -1.30 1.52 -1.16; In 1.00 -2.36 -0.05; In -2.25 -1.49 0.34; O -2.71 0.63 0.50; In -1.49 1.06 2.30; O 2.45 0.93 -1.37; O -1.52 -1.09 2.29; In 1.76 2.39 0.06; O 2.89 -1.54 -0.28; O -0.89 -3.15 0.39; O 0.02 1.63 -3.01; O 0.37 0.43 3.40; O 1.65 -2.28 2.03", "H's_wavenumbers_cm⁻¹": [3170, 1205, 914], "formation_energy_eV": {"r²SCAN": -0.85, "HSE06": -0.63, "DD-PBE0": -0.24, "HISS": -0.22, "HSE06, relaxed": -0.6}, "of_which_the_images'_correction_in_r²SCAN_eV": 0.1, "a_lower_form_one_hop_away": {"hop": "the proton moves to another O", "barrier_in_r²SCAN_eV": 0.64, "formation_energy_eV": {"r²SCAN": -0.95, "HSE06": -0.84, "DD-PBE0": -0.47, "HISS": -0.56, "HSE06, relaxed": -0.84}}, "to_add_for_a_free_energy_eV": {"for its H, against 0.05 bar of H₂": {"100 °C": 0.45}}}, {"charge": "0", "searched_without": "any start from the hydroxyl beside trapped electrons, which with one electron may be a form too, and the lowest", "starting_structures": "2, of which 2 gave electrons to the conduction band", "no_form": "r²SCAN found none here, and the hybrids weren't tried."}, {"charge": "−1", "searched_as": "H⁻ on metal", "starting_structures": "45, of which 6 went to another place or bonding and 14 gave electrons to the conduction band", "hydrogen_is": "H on metal", "hydrogen": [{"nearest_O_Å": 2.622, "its_metals": "In at 1.77 Å (4 O)", "Bader_charge_e": -0.42}], "from_the_chosen_site_Å": 2.91, "film's_change": {"furthest_move": "O by 0.97 Å", "move_over_0.5_Å": "1 O", "bonds_broken": "1 In–O", "bonds_made": "1 In–O"}, "atoms_within_3.5_Å_xyz": "H 0.00 0.00 0.00; In -0.08 -0.92 -1.51; In -0.56 -1.01 2.20; O 1.15 -1.90 1.39; O 2.09 -0.74 -1.46; O -2.34 -0.28 1.23; In 2.57 -0.53 0.68; O -0.40 1.21 2.39; O -1.01 2.50 -0.38; O -1.67 -2.19 -0.76; O 2.09 1.37 1.44; O -1.78 0.15 -2.34; In -2.25 1.87 1.30; Si 0.94 2.15 2.29; O 1.59 1.78 -2.25; In -3.16 -0.67 -0.76; In 0.88 3.21 -0.85; Si 2.75 0.68 -2.00", "H's_wavenumbers_cm⁻¹": [1613, 747, 641], "highest_filled_Kohn–Sham_level_with_over_8%_on_H,_where_near_or_over_the_valence_edge_eV": {"r²SCAN": -1.06, "HSE06": -1.88, "DD-PBE0": -2.77, "HISS": -2.68, "HSE06, relaxed": -2.0}, "formation_energy_eV": {"r²SCAN": 1.31, "HSE06": 1.22, "DD-PBE0": 0.83, "HISS": 0.92, "HSE06, relaxed": 1.17}, "of_which_the_images'_correction_in_r²SCAN_eV": 0.09, "to_add_for_a_free_energy_eV": {"for its H, against 0.05 bar of H₂": {"100 °C": 0.3, "250 °C": 0.42}}}, {"charge": "−1", "searched_as": "a hydroxyl beside two trapped electrons", "starting_structures": "78, of which 47 gave electrons to the conduction band, 4 trapped their charge elsewhere in the film and 10 went to another place or bonding", "hydrogen_is": "a hydroxyl", "hydrogen": [{"nearest_O_Å": 0.968, "next_O_Å": 2.25, "between_those_O_Å": 3.2, "nearest_O's_metals": "In at 2.21 Å (5 O), In at 2.32 Å (6 O), In at 2.36 Å (6 O)", "Bader_charge_e": 0.55}], "trapped_electrons": {"of_the_highest_filled_level": "In with 4 O has 19% (and gains 0.60 e), In with 4 O has 15% (and gains 0.43 e)", "closest_of_those_metals": "In–In at 2.79 Å, against 3.23 in the perfect film"}, "from_the_chosen_site_Å": 3.12, "film's_change": {"furthest_move": "O by 1.17 Å", "move_over_0.5_Å": "4 O and 3 In", "bonds_broken": "4 In–O", "bonds_made": "2 In–O"}, "atoms_within_3.5_Å_xyz": "H 0.00 0.00 0.00; O 0.02 0.26 0.93; O -0.21 -1.06 -1.98; In 1.44 -1.26 1.68; Si 1.26 -1.67 -1.60; In -2.10 -0.12 -1.63; O 1.29 -2.33 -0.11; O -1.80 1.80 -0.89; O -2.43 -1.24 0.20; In -0.74 2.49 0.91; In -1.82 -0.55 2.09; O 2.29 -0.41 -1.65; O -0.38 -2.18 2.16; O 0.55 3.35 -0.56", "H's_wavenumbers_cm⁻¹": [3696, 955, 570], "trapped_electrons'_Kohn–Sham_level_eV": {"r²SCAN": -0.11, "HSE06": -0.63, "DD-PBE0": -1.45, "HISS": -1.12, "HSE06, relaxed": -0.75}, "formation_energy_eV": {"r²SCAN": 0.67, "HSE06": 0.49, "DD-PBE0": 0.11, "HISS": 0.2, "HSE06, relaxed": 0.45}, "of_which_the_images'_correction_in_r²SCAN_eV": 0.07, "relaxed_at_+1,_in_r²SCAN_at_the_lower_cutoff": {"over_the_form_given_at_+1_eV": 0.1, "film's_furthest_atom_from_its_first_place_Å": 1.01}}], "level_(+1/−1)_from_the_conduction_edge_eV": {"r²SCAN": 0.76, "HSE06": 0.56, "DD-PBE0": 0.18, "HISS": 0.21, "HSE06, relaxed": 0.53}, "that_level_with_each_form_at_−1_eV": {"searched as H⁻ on metal": {"r²SCAN": 1.08, "HSE06": 0.93, "DD-PBE0": 0.53, "HISS": 0.57, "HSE06, relaxed": 0.89}, "searched as a hydroxyl beside two trapped electrons": {"r²SCAN": 0.76, "HSE06": 0.56, "DD-PBE0": 0.18, "HISS": 0.21, "HSE06, relaxed": 0.53}}, "that_level_with_the_lower_forms_one_hop_away_eV": {"r²SCAN": 0.81, "HSE06": 0.67, "DD-PBE0": 0.29, "HISS": 0.38, "HSE06, relaxed": 0.65}, "stable_charge_at_the_conduction_edge,_before_any_hop": {"r²SCAN": "+1", "HSE06": "+1", "DD-PBE0": "+1", "HISS": "+1", "HSE06, relaxed": "+1"}, "those_methods_agree_on_it": true, "notes": ["At charge +1, the film doesn't go back once the defect is undone, but in r²SCAN stays 0.13 eV over where it began.", "In the first form at −1, the film doesn't go back once the defect is undone, but in r²SCAN stays 0.16 eV over where it began.", "In the second form at −1, in r²SCAN, the highest filled level lies over the conduction edge or within 0.3 eV of it, so in a larger cell the band may take its electrons."], "note_on_the_runs": "A run of rough relaxations has up to four, with the time of all and the steps of the longest.", "run_times": ["rough r²SCAN relaxations of a search, in our DFT code, 55 runs (155 to 156 atoms): 44 to 2,314 s each on 4 vCPUs (AMD EPYC, Intel Xeon).", "relaxations with a learned potential, and not DFT, 2 runs (156 atoms): 6 s each on one shared H100.", "r²SCAN relaxation and single point, in our DFT code, 6 runs (155 to 156 atoms): 177 to 698 s each on 8 vCPUs (AMD EPYC, Intel Xeon).", "single points in HSE06, DD-PBE0, HISS, with the search for lower states, in our DFT code, 4 runs (155 to 156 atoms): 37 to 64 s each on one H100.", "HSE06 relaxation and single point, in our DFT code, 4 runs (155 to 156 atoms): 20 to 26 s each on one H100.", "r²SCAN force constants by finite differences, in our DFT code, 3 runs (156 atoms): 461 to 658 s each on 8 vCPUs (Intel Xeon).", "the molecule H₂ in each method, in our DFT code (2 atoms): 158 s on 8 vCPUs (AMD EPYC).", "single points in r²SCAN, HSE06, DD-PBE0, HISS, with the search for lower states, in our DFT code (155 atoms): 107 s on one H100.", "single points in HSE06, with the search for lower states, in our DFT code (155 atoms): 32 s on one H100."]}